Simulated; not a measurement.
{"formula": "Mg4Au5Sn", "space_group": "P4/mmm", "property": "electric field gradients and quadrupole couplings", "method": {"name": "r²SCAN", "program": "dft", "known_error": "In our tests on 74 crystals, 83 quadrupole couplings of various elements lay typically 10% from the measured ones, and within 25% four times in five, though small ones can be far off."}, "notes": ["Spin–orbit coupling is left out, which can move the gradients at and beside Au and Sn. In our tests it moved some heavy elements' by next to nothing, and Bi's in Bi₂Se₃ by over half."], "caution": "Some of these results are doubtful; see the notes after them.", "structure": {"cell": {"a": 3.316, "c": 16.662}, "sites": [["Mg", "2g", 0, 0, 0.0966], ["Mg", "2g", 0, 0, 0.2896], ["Au", "1c", 0.5, 0.5, 0], ["Au", "2h", 0.5, 0.5, 0.1934], ["Au", "2h", 0.5, 0.5, 0.3815], ["Sn", "1b", 0, 0, 0.5]], "relaxed_in": "r²SCAN", "starting_structure": "a calculated one from the Alexandria database"}, "values": {"sites": null}, "ground_state": {"method": "r²SCAN", "program": "dft", "energy_above_hull_meV_per_atom": 50, "magnetic_order": "none"}, "notes_on_the_results": {"notes": ["The gradients are for atoms at rest. Vzz is the tensor's principal value of largest size, in 10²¹ V/m², and η its asymmetry. C_Q is the size of eQVzz/h, for ¹⁹⁷Au, which has spin 3/2 and Q = +547 mb (Stone, IAEA, INDC(NDS)-0833, 2021). A site's number counts its element's sites in the structure's order. None is given as a value, since a gradient at Au didn't settle.", "The gradient at Au1 didn't settle, since its Vzz of about −0.52 changes by 0.47 on a coarser mesh of k-points.", "At Au2, Vzz = −2.97 along c (towards a neighbouring Au) and η = 0, so ¹⁹⁷Au has C_Q = 39.3 MHz and its NQR line at 19.7 MHz.", "At Au3, Vzz = −5.03 along c (towards a neighbouring Au) and η = 0, so ¹⁹⁷Au has C_Q = 66.5 MHz and its NQR line at 33.3 MHz. A coarser mesh of k-points changes it by 9%.", "By Löwdin's projections, Au2's d orbitals hold 9.83 electrons, and dxy + dx²−y² − (dxz + dyz)/2 − dz² is 0.00, with z along the axis of Vzz; Au3's d orbitals hold 9.77 electrons, and dxy + dx²−y² − (dxz + dyz)/2 − dz² is +0.01, with z along the axis of Vzz. These counts move charge from anions to cations, so they compare only between sites with like neighbours, and to about 0.03 electron. A positive imbalance makes Vzz more positive, but uneven p orbitals, which aren't counted, often outweigh it.", "Vzz at other sites: Mg1 −0.11, Mg2 +0.47, Sn −2.45.", "At another element's site that isn't called unsure, a coarser mesh of k-points may change the gradient by up to a quarter, or by 0.04 × 10²¹ V/m² where it is small."]}, "run_times": {"this_property": ["r²SCAN single point with electric field gradients (10 atoms, 2,166 k-points, 800 eV cutoff): 50 s on 16 vCPUs (AMD EPYC).", "r²SCAN single point with electric field gradients (10 atoms, 1,024 k-points, 800 eV cutoff): 93 s on 4 vCPUs (AMD EPYC).", "r²SCAN single point (10 atoms, 484 k-points): 26 s on 4 vCPUs (AMD EPYC).", "Together these used 21 vCPU-minutes."]}}